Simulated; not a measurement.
{"formula": "ZrNi2Zn", "space_group": "Fm-3m", "property": "relaxed structure and formation energy", "method": {"name": "r²SCAN", "program": "dft", "known_error": "On alloys and other crystals with few anions or none in our tests, it missed measured formation enthalpies by 0.05 eV per atom and volumes by 1.5% on average. Its competing phases and elements may have used any of our builds. Put on one zero, their energies agreed within 0.13 meV per atom in nine of ten, but about one magnetic run in fifty ended in another state."}, "notes": ["A learned potential took the relaxation's first steps, and DFT finished it. No distortion of lower symmetry was looked for, except any that an order of spins or orbitals brings, so the crystal may be unstable against one.", "The hull is built from a list of measured and predicted phases of these elements, in the same method. Most of those were relaxed by a learned potential and then loosely by DFT, which in a few left the potential's cell as it was.", "In our tests the cohesive energies of 22 transition metals missed by 0.4 eV per atom on average, and a compound carries its elements' errors in proportion.", "The states at the Fermi level are averaged over about 0.1 eV.", "The formation energy is relative to ω-Zr (lower in r²SCAN than its usual form), ferromagnetic fcc Ni and hcp Zn.", "The relaxed crystal is itself among the listed phases, one from the Materials Project."], "caution": "Some of these results are doubtful; see the notes after them.", "structure": {"cell": {"a": 6.049}, "sites": [["Zr", "4a", 0, 0, 0], ["Ni", "8c", 0.25, 0.25, 0.25], ["Zn", "4b", 0.5, 0.5, 0.5]], "relaxed_in": "r²SCAN", "before_relaxation": {"source": "a calculated one from the Materials Project", "space_group": "Fm-3m", "cell": {"a": 6.048}, "sites": [["Zr", "4a", 0, 0, 0], ["Ni", "8c", 0.25, 0.25, 0.25], ["Zn", "4b", 0.5, 0.5, 0.5]]}}, "values": {"formation_energy_eV_per_atom": -0.393, "energy_above_hull_meV_per_atom": 39, "cohesive_energy_eV_per_atom": 4.51, "band_gap_eV": 0.0, "states_at_fermi_level_per_eV_per_atom": 0.65, "unenhanced_sommerfeld_coefficient_mJ_per_K2_per_mol_of_atoms": 1.53, "density_g_per_cm3": 8.22, "volume_Å3_per_atom": 13.83, "magnetic_order": "none", "dimensions_of_bonding": 3, "is_polar": false, "nearest_neighbours_Å": {"Ni–Zn": 2.62, "Zr–Ni": 2.62}, "neighbours": {"Zr": "8 Ni at 2.62 Å and 6 Zn at 3.02 Å", "Ni": "4 Zn at 2.62 Å, 4 Zr at 2.62 Å and 6 Ni at 3.02 Å", "Zn": "8 Ni at 2.62 Å and 6 Zr at 3.02 Å"}, "lowest_mixture_of_other_formulas": [{"formula": "ZrNi4Zn", "space_group": "F-43m", "share_of_atoms": 0.5, "formation_energy_eV_per_atom": -0.399, "structure_is_from": "the Materials Project"}, {"formula": "ZrNiZn", "space_group": "P-62m", "share_of_atoms": 0.5, "formation_energy_eV_per_atom": -0.448, "structure_is_from": "OQMD"}], "energy_above_that_mixture_meV_per_atom": 31}, "notes_on_the_results": {"notes": ["The crystal lies 39 meV per atom above another structure of this formula, one built by analogy with a form of HfNi₂Zn, in space group P6_3/mmc. That structure has a formation energy of −0.432 eV per atom and 14.3 Å³ per atom, and is listed with 8 atoms in its primitive cell. On its own mesh of k-points, that structure's gap is zero in r²SCAN.", "No lower state came from starting with parallel or opposed spins."]}, "run_times": {"relaxation_and_ground_state": ["The learned potential PET-OMat, first guess at the structure, which DFT may not use (4 atoms): 7 s on 4 vCPUs (Intel Xeon).", "r²SCAN single point, 10 runs: from 5 s (4 atoms, 8×8×8 k-mesh, light settings) to 16 s (8 atoms, 256 k-points, spin-polarised, light settings) on 4 vCPUs (AMD EPYC), summing to 96 s.", "r²SCAN relaxation, 2 runs (4 atoms, 4 steps): 8 s (9×9×9 k-mesh) and 14 s (16×16×16 k-mesh) on 4 vCPUs (AMD EPYC).", "r²SCAN single point with band energies (4 atoms, 9×9×9 k-mesh, bands at 132 k-points): 8 s on 4 vCPUs (AMD EPYC).", "Together these used 8.9 vCPU-minutes."]}}